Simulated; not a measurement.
{"formula": "LiBiTi2O6", "space_group": "R3", "property": "band gap", "method": {"name": "HSE06, without phonons or spin–orbit coupling, but for the values that name the coupling", "program": "dft"}, "notes": ["HSE06's band edges were sought on its k-mesh, at points where the ground state's bands lie at or near their edges, and where its own levels pointed to a narrower gap. So a place that symmetry doesn't fix is usually taken from those bands, and is only rough.", "The change that spin–orbit coupling makes to the gap is from HSE06 made self-consistent with it.", "Coordinates of k are in the reciprocal axes of the conventional cell."], "structure": {"cell": {"a": 5.383, "c": 13.684}, "sites": [["Li", "3a", 0, 0, 0], ["Bi", "3a", 0, 0, 0.4799], ["Ti", "3a", 0, 0, 0.2099], ["Ti", "3a", 0, 0, 0.7095], ["O", "9b", 0.0881, 0.3441, 0.2712], ["O", "9b", 0.1058, 0.7645, 0.7734]], "relaxed_in": "r²SCAN", "starting_structure": "a calculated one from the Materials Project"}, "values": {"band_gap_eV": 4.01, "gap_type": "indirect", "valence_top_at": "near k = (0.22, −0.2, 1.49)", "conduction_bottom_at": "zone-boundary point k = (0, 0, 1.5)", "least_direct_gap_eV": 4.08, "least_direct_gap_at": "zone-boundary point k = (0, 0, 1.5)", "band_gap_with_spin_orbit_eV": 3.7, "least_direct_gap_with_spin_orbit_eV": 3.76}, "ground_state": {"method": "r²SCAN", "program": "dft", "energy_above_hull_meV_per_atom": 59, "band_gap_eV": 3.07, "band_gap_with_spin_orbit_eV": 2.92, "magnetic_order": "none"}, "notes_on_the_results": {"notes": ["At their nearest, the two edges' k-points lie 0.28 Å⁻¹ apart."], "on_the_method": {"known_error": "In our tests on 35 oxides of early transition metals to which it gave over 4 eV, HSE06's gap was always wider than the measured one, mostly an edge of absorption, by 1.0 eV on average."}}, "run_times": {"this_property": ["HSE06 single point with band energies, 2 runs (10 atoms): 11 s (3×3×3 k-mesh, bands at 4 k-points) and 18 s (50 k-points, bands at 7 k-points) on 16 vCPUs (Intel Xeon).", "HSE06+SOC single point with band energies (10 atoms, 3×3×3 k-mesh, bands at 4 k-points): 2.1 min on 16 vCPUs (Intel Xeon).", "Together these used 42 vCPU-minutes."]}}